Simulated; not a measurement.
{"formula": "InAs", "space_group": "F-43m", "property": "point defect", "of": {"defect": "Sn on As's site"}, "method": {"name": "HSE06 supercell at one k-point, with the atoms relaxed from where r²SCAN+rVV10 left them after a search in PBEsol, and corrected for its size", "program": "VASP 6.6.1, with our DFT code for the band gap and the permittivities, our DFT code for the step to the valence-band top, and pydefect 0.10.1 for the correction", "known_error": "Only two deep acceptors' levels were checked, which were 0.06 and 0.13 eV deeper than measured; those tests had no relaxation in the hybrid. This method failed a later check on impurities in Ge, which was that check's only host with a gap under 1 eV. It missed 9 of 19 measured levels, and we allowed at most a fifth. With each missed one put at a band edge, it was off by 31% of the gap on average, and a guess of mid-gap by 24%. That leaves out 11 more, which it hadn't settled or hadn't been run for. Any check of this hybrid's levels against measurement, here or in the notes, used r²SCAN's step from the supercell's highest filled level to the valence-band top. None was repeated with the hybrid's own step, which is used here. That step is calculated in our DFT code, and is taken to be the same in VASP."}, "notes": ["Charges from +1 to −1 were calculated, in a supercell of 54 atoms whose images lie 12.9 Å apart. There, at one mean-value k-point, away from Γ, VASP relaxed nine defect structures with PBEsol, and then, with r²SCAN+rVV10, the best at each charge that the defect held. A relaxation stops, often at its first step in the second functional, once it is predicted to gain under 4 meV more in the first or 8 meV in the second, and that gain is counted. One that runs out of steps may have up to 50 meV left. The size correction (after Kumagai and Oba) uses a static permittivity of 14.9, from our DFT code's perturbation theory with r²SCAN. That functional gives this crystal a direct gap of only 0.15 eV, so the permittivity is a rough one, from a coarse k-mesh that avoids the points of high symmetry."], "caution": "Some of these results are doubtful; see the notes after them.", "structure": {"cell": {"a": 6.082}, "sites": [["In", "4a", 0, 0, 0], ["As", "4c", 0.25, 0.25, 0.25]], "relaxed_in": "r²SCAN+rVV10", "starting_structure": "a measured one from the Crystallography Open Database"}, "values": {"host_band_gap_eV": 0.43, "stable_charges": [0], "further_charges_may_be_stable": true, "transition_levels": []}, "ground_state": {"method": "r²SCAN+rVV10", "program": "our DFT code", "energy_above_hull_meV_per_atom": 0, "magnetic_order": "none"}, "notes_on_the_results": {"notes": ["VASP then relaxed the perfect cell and four of the defect's structures in HSE06, on the same lattice but without dispersion forces. The perfect cell's atoms hardly moved. The valence-band top is the perfect cell's highest level, moved by HSE06's own step from its k-point to the true top, and the gap of 0.4 eV is HSE06's by our DFT code. The step from the perfect cell's highest filled level to the valence-band top is 0.16 eV, by two HSE06 runs in our DFT code on r²SCAN+rVV10's structures: the perfect supercell at its one k-point, and the crystal's own cell on a k-mesh. Having only one k-point shifts that level, usually downwards through the exact exchange, and counting the step from it cancels that error.", "With r²SCAN+rVV10, VASP also ran the states that are stable or nearly so in a larger supercell, of 128 atoms whose images lie 17.2 Å apart, but at a charge of 0, a carrier that was held in the first cell didn't stay localised there. So they all keep the first cell's energies, of which that state's is less sure than usual.", "The defect is neutral at every Fermi level, with no level found in the gap. No positive state was found to be stable in the gap (though +1 misses by under 0.01 eV). No negative state was found to be stable in the gap (though the crossing (0/−1) lies only 0.04 eV inside the conduction band).", "Counting from the valence-band top, the study from r²SCAN+rVV10's energies, in the same gap, has (+1/0) at 0.00 eV.", "At a charge of 0, with one unpaired electron and 51% of the atoms' spin on one Sn and two As, it has 4 In at 2.69 to 2.77 Å, where As had 4 In at 2.63 Å.", "The defect's own relaxation in HSE06 gained 0.01 eV at +1, 0.03 eV at 0 and 0.01 eV at −1.", "By a count of its electrons this Sn is a single acceptor, with a closed shell at a charge of −1. That misses being stable by no more than this method can err, so it may well be stable. In our runs such a defect very seldom keeps an odd electron at every Fermi level, so another stable charge and its level may well have been missed. Only the nearest neighbours are listed, so longer bonds may be left out.", "In r²SCAN another spin lay about as low at a charge of +1. The hybrid wasn't run with that spin, so such a charge may be more stable than it seems here.", "The functionals r²SCAN+rVV10, HSE06 and DD-RSH-CAM disagree on whether this defect can turn positive (a donor level): in r²SCAN+rVV10 and DD-RSH-CAM it is stable at a charge of +1 and 0; in HSE06 at 0. A level counts here however deep it is, and needn't dope the crystal. Further charges may be stable in each. The one level that can be compared is (+1/0): r²SCAN+rVV10 and DD-RSH-CAM put it 0% and 15% of the way up their gaps, and differ by 15% of the gap. These results aren't independent: each hybrid starts from r²SCAN+rVV10's structures and spins and tries no other charge, and r²SCAN+rVV10 takes HSE06's band edges.", "The remaining notes are on the crystal's structure and ground state.", "In r²SCAN+rVV10, a gap as narrow as this crystal's is often half the real one, or less."]}, "run_times": {"this_property": ["Our DFT code, r²SCAN single point, 2 runs (2 atoms): 2 s (6×6×6 k-mesh) and 6 s (9×9×9 k-mesh) on 4 vCPUs (AMD EPYC 9R45).", "Our DFT code, r²SCAN single point with band energies, 4 runs (2 atoms, 7×7×7 k-mesh): from 3 s (bands at 2 k-points) to 5 s (bands at 4 k-points) on 4 vCPUs, summing to 16 s.", "Our DFT code, HSE06 single point with band energies, 2 runs (2 atoms, 7×7×7 k-mesh): 5 s (bands at 1 k-point) and 17 s (bands at 2 k-points) on 16 vCPUs (AMD EPYC).", "Our DFT code, r²SCAN DFPT permittivity and Born charges with their ground state (2 atoms, 5×5×5 k-mesh): 16 s on 4 vCPUs (Intel Xeon Platinum 8488C).", "Our DFT code, r²SCAN DFPT Γ-point phonons with their ground state (2 atoms, 5×5×5 k-mesh): 31 s on 4 vCPUs (Intel Xeon Platinum 8259CL).", "pydefect, finite-size charge corrections, 20 runs: 2 to 3 s each on 4 vCPUs, summing to 48 s.", "Our DFT code, HSE06 single point of the perfect supercell for the step to the valence-band top (54 atoms, 1 k-point): 71 s on 16 vCPUs (Intel Xeon).", "Our DFT code, HSE06 single point with band edges for the step to the valence-band top (2 atoms, 392 k-points): 26 s on 16 vCPUs (Intel Xeon).", "Its runs, timed or not, include those on the perfect crystal, and the semilocal search for the defect's structures."]}}